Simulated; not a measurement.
{"formula": "Na5MoO5", "space_group": "C2/m", "property": "electric field gradients and quadrupole couplings", "method": {"name": "r²SCAN+U (U = 2.7 eV on Mo)", "program": "dft", "known_error": "In our tests on 74 crystals, none a known magnet or with a U, 83 quadrupole couplings lay typically 10% from the measured ones, but small ones can be far off, and in four salts with nearly degenerate d orbitals Fe's Mössbauer splittings were mostly 1.6 to 3 times too large."}, "notes": ["The gradients are for atoms at rest. Vzz is the tensor's principal value of largest size. A coupling is the size of eQVzz/h, for the isotope's tabulated quadrupole moment Q (Stone, IAEA, INDC(NDS)-0833, 2021). A site's number counts its element's sites in the structure's order.", "The gradients are those of the magnetic state, whose order, uneven filling of the orbitals or slight distortion can give a site a gradient or an asymmetry that the structure's symmetry forbids. Where it makes a site's atoms differ, the largest is given. An NQR line leaves out the hyperfine field of that order, which would split it.", "The remaining notes are on the crystal's structure and ground state.", "The gap in r²SCAN+U may be too narrow, but a U on Mo or W can also open a gap in a crystal that is really a metal.", "r²SCAN+U can choose the wrong magnetic order, or give one to a crystal that really has none.", "A U can give moments to a compound with one d electron that really has none, as it does the metal SrVO₃, and VO₂, whose ions really pair."], "caution": "Some of these results are doubtful; see the notes after them.", "values": {"sites": {"Na1": {"Vzz_1e21_V_per_m2": 4.25, "asymmetry": 0.4, "Vzz_axis": "along b", "isotope": "23Na", "quadrupole_coupling_size_MHz": 10.7, "highest_NQR_line_MHz": 5.49}, "Na2": {"Vzz_1e21_V_per_m2": -2.4, "asymmetry": 0.95, "Vzz_axis": "along b", "isotope": "23Na", "quadrupole_coupling_size_MHz": 6.03, "highest_NQR_line_MHz": 3.43}, "Na3": {"Vzz_1e21_V_per_m2": 2.2, "asymmetry": 0.07, "Vzz_axis": "at 86° to its shortest bond (to O)", "isotope": "23Na", "quadrupole_coupling_size_MHz": 5.52, "highest_NQR_line_MHz": 2.76}, "Mo": {"Vzz_1e21_V_per_m2": 15.3, "asymmetry": 0.34, "isotope": "95Mo", "quadrupole_coupling_size_MHz": 8.14, "highest_NQR_line_MHz": 2.39}, "O1": {"Vzz_1e21_V_per_m2": 9.18, "asymmetry": 0.32, "isotope": "17O", "quadrupole_coupling_size_MHz": 5.68, "highest_NQR_line_MHz": 1.67}, "O2": {"Vzz_1e21_V_per_m2": 1.58, "asymmetry": 0.85, "isotope": "17O", "quadrupole_coupling_size_MHz": 0.978, "highest_NQR_line_MHz": 0.265}, "O3": {"Vzz_1e21_V_per_m2": 4.06, "asymmetry": 0.77, "isotope": "17O", "quadrupole_coupling_size_MHz": 2.51, "highest_NQR_line_MHz": 0.69}}}, "structure": {"cell": {"a": 10.572, "b": 4.36, "c": 6.35, "beta": 107.78}, "sites": [["Na", "2a", 0, 0, 0], ["Na", "4i", 0.3055, 0, 0.1737], ["Na", "4i", 0.3207, 0, 0.6456], ["Mo", "2c", 0, 0, 0.5], ["O", "2d", 0, 0.5, 0.5], ["O", "4i", 0.1304, 0, 0.3503], ["O", "4i", 0.1446, 0, 0.7982]], "relaxed_in": "r²SCAN+U (U = 2.7 eV on Mo)", "starting_structure": "a calculated one from the Alexandria database"}, "ground_state": {"method": "r²SCAN+U", "program": "dft", "energy_above_hull_meV_per_atom": 40, "magnetic_order": "antiferromagnetic"}, "notes_on_the_results": {"notes": ["Where the asymmetry is near 1, Vzz's sign and axis say little.", "The remaining notes are on the crystal's structure and ground state.", "The lowest calculated mixture of competing phases rests on the fitted energy of Mo, with which that metal's compounds are usually off by 0.1 eV for each of its atoms, and seldom by over 0.3. Alloys and other metal-rich compounds of Mo are left out in r²SCAN+U, and one of them might lower the mixture.", "The electrons with a U may settle in several states, and this is the lowest that a search found in this cell."]}, "run_times": {"this_property": ["r²SCAN+U single point with electric field gradients (22 atoms, 144 k-points, spin-polarised): 79 s on 16 vCPUs (Intel Xeon)."]}}